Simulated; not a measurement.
{"step": "CH3* → CH2* + H*", "covered_by": "CH3*, 12 in the cell, or 8.6 a nm²", "face": "Al₃Ti(110)", "about": "Part of a network of reactions for the thermal atomic layer deposition of Al3Ti on itself. The slab was cut from the crystal at rev-vdW-DF2's lattice (a = 3.833, c = 8.610 Å), and is 8.1 Å thick, with its lowest 57% of atoms held and Al outermost. In rev-vdW-DF2 it had the lowest surface energy of 23 endings of 9 low-index faces that aren't polar, each in its smallest cell, at chemical potentials midway between those of the film's equilibria with its two neighbouring solids. In rev-vdW-DF2's tests of this slab with Cl, CO and an adatom, a finer k-mesh than the energies' moved an energy of adsorption by up to 0.03 eV (1.9%), a wider cell (where the site was the same) by 0.007 eV (0.5%), and more held layers by 0.07 eV (4.5%), where the percentages are of those energies' mean size.", "method": "Plane-wave PAW DFT in our DFT code. rev-vdW-DF2 made the structures and vibrations, from starts that learned potentials proposed, and r²SCAN+rVV10, optB88-vdW and RPBE are single points on those structures. optB88-vdW is close kin to rev-vdW-DF2, so their agreement shows little. RPBE has no dispersion, so it binds large fragments too weakly, to the slab and to each other. A star marks what is adsorbed. Energies are electronic, with no zero-point energy unless they say so. PET-MAD ran with D3 dispersion. The slab is Al66Ti18, with its lowest 48 atoms held, in a cell of 1.40 nm² by 25 Å, with a dipole correction. Its k-mesh is 2×2 shifted for structures and 3×3 shifted for energies, which are extrapolated from a Gaussian smearing of 0.2 eV. Each energy had a search for lower electronic states. rev-vdW-DF2's also tested for a magnet, and the other methods have spin only where it found one. In a bond or a structure the slab's atoms are marked (s) and the layer's (l), and z is from the slab's highest atom under the layer alone. Atoms count as bonded within 1.22 times the sum of their covalent radii plus 0.1 Å, and hollows of different stacking aren't told apart. Wavenumbers are with the slab held still, so by the reduced mass the stretch of a bond to one of its atoms is too low, by up to about half where that atom is much the lighter. The layer is held still too, so the stretch of a heavy atom's bond to one of its light atoms can be several times too low. The layer's copies are spectators, and whatever the equation names is added to them. Every structure has that same count, which stay whole on the slab but are arranged anew, and its energy is taken against the layer alone, as its own search arranged it, which needn't be the lowest way. What is added can squeeze the spectators into the rest of a small cell, which can cost more than on a wide face at this coverage. Only a metal atom that is added, bare or in a complex, may bond to spectators, and not if one of its ligands is their like. Any other bond to one counts as another species, and so as another step. Whether such a layer would form, or last at a process's temperature, isn't tested here. Each reactant and product is at its lowest found, in a cell of its own with the whole layer.", "the_layer_alone_in_rev-vdW-DF2": {"copies_by_their_bonds": {"C to 1 Al": 12}}, "search": "The learned potential PET-MAD began 18 scans and 40 guesses with the bonds half made, tried tops in 80 further arrangements of the spectators, and refined the lowest. Another search began from a low pose of CH3* that DFT had relaxed, and DFT also tried pulling that apart. DFT tried only the lowest few paths, and a lower one may exist. Moves between sites, of the spectators too, are taken to be faster than the step.", "known_errors": ["Against 15 barriers of small molecules on Ru, Rh, Ir and NiAl, derived from measurements (three are those of functionals that match molecular beams, one of them RPBE), the mean absolute error was 0.41 eV (46% of the mean size) in rev-vdW-DF2, 0.50 (55%) in r²SCAN+rVV10, 0.35 (39%) in optB88-vdW and 0.16 (18%) in RPBE. On average rev-vdW-DF2 put the 7 from the gas 0.56 eV (77%) too low, the 5 splittings on the surface 0.29 eV (31%) too low and the 3 recombinations 0.28 eV (22%) too high. In rev-vdW-DF2, 29 differences between them of over 0.2 eV (0.87 on average) were 58% off, and 86% had the right sign. So rev-vdW-DF2 missed our pass mark (0.2 eV and 25%, with differences under 50% off and 85% right in sign). RPBE met it. Trends between faces are barely tested. No measured case had a halogen, a precursor or a large ligand, or was on Mo or a silicide.", "That check is of clean faces. Among spectators only two values were checked, water's binding among O on Ru and CO's barrier to burning among O on Rh (with 0.44 of a layer, against the measured 0.5), and the mean absolute error was 0.18 eV (20% of the mean size) in rev-vdW-DF2, 0.33 (37%) in r²SCAN+rVV10, 0.18 (21%) in optB88-vdW and 0.27 (30%) in RPBE. These are too few for a pass.", "A lower arrangement may exist. A fragment that is no step's reactant has seldom had such a start.", "Of 161 random states and tops on covered faces, a search twice as long from another seed found one lower by over 0.1 eV for 29 (18%), by 1.12 eV at most, and only a higher one for 25. It found one for 1 of the 2 that had none.", "In 14 random cases with no spin in the narrower cells, VASP's r²SCAN+rVV10 gave the saddles' heights over their two ends within 0.008 eV of this program's on average (1.0% of their mean size), and 0.04 eV at worst."], "outcome": "On the lowest proposed path DFT couldn't converge this step's saddle, so the barrier is only an estimate, which may be too high or too low. The top is no stationary point: DFT relaxed it with its reacting coordinates held where PET-MAD's path was highest, and with springs on any other bond within the adsorbate that was about to part. ", "top_above_the_products_eV": {"clean": {"rev-vdW-DF2": 0.83, "r²SCAN+rVV10": 0.83, "optB88-vdW": 0.91, "RPBE": 0.79}}, "in_rev-vdW-DF2": {"apart": {"CH2*": "C to 2 Al and 1 Ti; H to 1 Ti", "H*": "H to 2 Al and 1 Ti"}, "at_the_top": {"bonds_to_the_slab_Å": {"C1–Al(s)": [2.03, 2.25], "C1–Ti(s)": [2.33], "H2–Ti(s)": [1.8], "H4–Al(s)": [2.02]}, "own_bonds_Å": {"C1–H3": 1.11, "C1–H4": 1.11}, "bader_charge_e": "not given, as its basins were doubtful", "work_function_eV": {"the_layer_alone": 4.4, "with_it": 4.47}, "wavenumbers_cm-1": "963i 259 359 384 474 546 919 1020 1283 1586 2783 2932", "to_the_nearest_spectators_Å": ["H3–H(l) 2.31", "H3–H(l) 2.37", "H4–H(l) 2.75"], "structure_Å": "C1 0.00 0.00 0.53; H2 -0.04 1.52 0.23; H3 -0.40 0.22 1.54; H4 1.11 0.03 0.64; Ti(s) -0.20 1.10 -1.51; Al(s) -1.49 -1.08 -0.32; Al(s) 1.04 -1.99 0.59; H(l) -0.77 2.36 2.33; H(l) -2.56 0.57 2.46; H(l) 3.22 -0.43 2.35"}}, "notes": ["In rev-vdW-DF2 the top's layer and slab, relaxed by themselves, lie 1.44 eV below the layer against which the reactant is taken, so no energy or rate is taken from the reactant's state."], "doubts": ["Some of these results are doubtful; see the notes after them."], "notes_on_the_results": {"doubts": ["CH2*, with the layer, moves an atom of the slab by about 1.79 Å, so it doesn't simply lie on the face as that was cut.", "In rev-vdW-DF2 4 of 5 starts of CH2* didn't stay as they were. The lowest of those moved an atom of the surface by 2.3 Å, 0.57 eV below the given state, which may be short-lived.", "H*, with the layer, moves an atom of the slab by about 1.76 Å, so it doesn't simply lie on the face as that was cut.", "The top, with the layer, moves an atom of the slab by about 1.77 Å, so it doesn't simply lie on the face as that was cut.", "The layer itself may not last. In rev-vdW-DF2 a structure of it in which one of the slab's atoms left its site lay 0.73 eV lower, and was set aside."]}, "run_times": ["a search for a fragment's layers with the learned potential PET-MAD (172 atoms): 10,396 s on 16 vCPUs (AMD EPYC).", "anneals by molecular dynamics, and relaxations with a learned potential, and not DFT (132 atoms): 80 s on one shared H100.", "relaxations with a learned potential, and not DFT (132 atoms): 3 s on one shared H100.", "rev-vdW-DF2 relaxation of a slab in our DFT code, 5 runs (132 atoms): 74 to 292 s each on 16 vCPUs (AMD EPYC, Intel Xeon).", "rev-vdW-DF2 single point on a slab in our DFT code, with a search for lower electronic states, 5 runs (132 to 136 atoms): 18 to 333 s each on 16 vCPUs (AMD EPYC, Intel Xeon).", "a search for a fragment's poses with the learned potential PET-MAD (88 atoms): 124 s on 16 vCPUs (AMD EPYC).", "a search for a step's saddles with the learned potential PET-MAD, 3 runs (88 to 136 atoms): 1,152 to 2,448 s each on 16 vCPUs (AMD EPYC, Intel Xeon).", "a search for a fragment's poses among spectators with the learned potential PET-MAD (136 atoms): 688 s on 16 vCPUs (AMD EPYC).", "rev-vdW-DF2 search for a saddle and its ends in our DFT code, with the learned potential PET-MAD choosing the steps, 3 runs (136 atoms): 611 to 5,769 s each on 16 vCPUs (AMD EPYC, Intel Xeon).", "r²SCAN+rVV10 single point on a slab in our DFT code, with a search for lower electronic states, 3 runs (132 to 136 atoms): 128 to 394 s each on 16 vCPUs (AMD EPYC, Intel Xeon).", "optB88-vdW single point on a slab in our DFT code, with a search for lower electronic states, 3 runs (132 to 136 atoms): 51 to 141 s each on 16 vCPUs (AMD EPYC, Intel Xeon).", "RPBE single point on a slab in our DFT code, with a search for lower electronic states, 3 runs (132 to 136 atoms): 31 to 53 s each on 16 vCPUs (AMD EPYC, Intel Xeon).", "rev-vdW-DF2 force constants of an adsorbate by finite differences in our DFT code (136 atoms): 487 s on 16 vCPUs (Intel Xeon)."]}